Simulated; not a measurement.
{"formula": "InSe", "space_group": "C2/m", "property": "Seebeck coefficient against doping and temperature", "of": {"carriers": "holes"}, "method": {"name": "Boltzmann equation at a constant relaxation time, on HSE06's bands with spin–orbit coupling, as our own script fitted them to its levels and r²SCAN's", "program": "The DFT code and BoltzTraP2 26.3.1"}, "notes": ["BoltzTraP2 interpolated the bands from 627 k-points that symmetry leaves distinct, and misses further points near the edges by about 1 meV.", "Each mass is that of one parabolic band with as many holes and the same conductivity or Seebeck coefficient.", "The values without an axis are for grains of all orientations side by side. In so low a symmetry the axes are the conductivity's principal ones, which are found anew at each doping and temperature.", "While one sign of carrier conducts, the coefficient depends on how the relaxation time changes with energy, and not on its length. The second set of values has scattering in proportion to the density of states, which in doped crystals missed measurements by more, nearly always falling short, and sometimes had the wrong sign.", "Doping only moves the Fermi level in the static crystal's bands, which is crude at 10²¹ per cm³. Phonon drag and polarons are left out, and whether the crystal can be so doped or so heated isn't calculated.", "The remaining notes are on the crystal's structure and ground state.", "The gap in r²SCAN+rVV10 is typically 20 to 30% too narrow, by our tests."], "caution": "Some of these results are doubtful; see the notes after them.", "values": {"net_doping_per_cm3": [1e+18, 1e+19, 1e+20, 1e+21], "seebeck_coefficient_microvolt_per_K": {"300 K": [435, 243, 91, 38], "600 K": [540, 344, 170, 68], "900 K": [612, 415, 230, 93]}, "seebeck_coefficient_with_scattering_by_density_of_states_microvolt_per_K": {"300 K": [377, 189, 47, 14], "600 K": [468, 272, 95, 18], "900 K": [525, 328, 142, 31]}, "seebeck_coefficient_by_axis_microvolt_per_K": {"best conducting": {"300 K": [434, 242, 89, 35], "600 K": [537, 341, 167, 63], "900 K": [607, 410, 225, 86]}, "second": {"300 K": [437, 245, 93, 45], "600 K": [544, 349, 175, 78], "900 K": [620, 424, 240, 106]}, "third": {"300 K": [439, 247, 94, 35], "600 K": [545, 349, 171, 61], "900 K": [613, 416, 228, 87]}}, "conductivity_over_relaxation_time_1e18_per_ohm_m_s": {"300 K": [0.087, 0.85, 7.7, 50], "600 K": [0.077, 0.76, 7.0, 47], "900 K": [0.066, 0.66, 6.2, 45]}, "conductivity_over_relaxation_time_by_axis_1e18_per_ohm_m_s": {"best conducting": {"300 K": [0.16, 1.5, 14, 85], "600 K": [0.14, 1.3, 12, 80], "900 K": [0.12, 1.1, 11, 74]}, "second": {"300 K": [0.077, 0.76, 7.0, 49], "600 K": [0.069, 0.69, 6.5, 48], "900 K": [0.062, 0.61, 5.9, 46]}, "third": {"300 K": [0.026, 0.26, 2.5, 14], "600 K": [0.024, 0.24, 2.3, 14], "900 K": [0.021, 0.21, 2.0, 13]}}, "undoped_seebeck_coefficient_microvolt_per_K": {"900 K": -206}, "undoped_seebeck_coefficient_with_scattering_by_density_of_states_microvolt_per_K": {"900 K": -268}, "undoped_seebeck_coefficient_by_axis_microvolt_per_K": {"best conducting": {"900 K": -201}, "second": {"900 K": -145}, "third": {"900 K": -294}}, "undoped_conductivity_over_relaxation_time_1e18_per_ohm_m_s": {"900 K": 0.00053}, "undoped_conductivity_over_relaxation_time_by_axis_1e18_per_ohm_m_s": {"best conducting": {"900 K": 0.00076}, "second": {"900 K": 0.00046}, "third": {"900 K": 0.00036}}, "undoped_carriers_of_each_sign_per_cm3": {"900 K": 3200000000000000.0}, "fermi_level_below_the_valence_band_top_eV": {"300 K": [-0.07, 0.0, 0.11, 0.35], "600 K": [-0.19, -0.07, 0.08, 0.33], "900 K": [-0.35, -0.17, 0.03, 0.32]}, "conductivity_mass_in_electron_masses": {"300 K": [0.33, 0.33, 0.36, 0.57], "600 K": [0.37, 0.37, 0.4, 0.59], "900 K": [0.43, 0.43, 0.46, 0.63]}, "seebeck_mass_in_electron_masses": {"300 K": [0.64, 0.64, 0.69, 1.3], "600 K": [0.72, 0.72, 0.79, 1.2], "900 K": [0.83, 0.84, 0.89, 1.1]}, "highest_power_factor_over_relaxation_time_1e10_W_per_m_K2_s": {"300 K": 8.2, "600 K": 25, "900 K": 43}, "doping_at_that_power_factor_per_cm3": {"300 K": 7e+20, "600 K": 5e+20, "900 K": 5e+20}, "seebeck_coefficient_at_that_power_factor_microvolt_per_K": {"300 K": 47, "600 K": 92, "900 K": 130}, "with_a_coefficient_of_at_least_100_microvolt_per_K": {"highest_power_factor_over_relaxation_time_1e10_W_per_m_K2_s": {"300 K": 6.6, "600 K": 25}, "doping_at_that_power_factor_per_cm3": {"300 K": 5e+19, "600 K": 4e+20}, "seebeck_coefficient_at_that_power_factor_microvolt_per_K": {"300 K": 128, "600 K": 101}}, "gap_of_these_bands_eV": 1.57}, "structure": {"cell": {"a": 11.752, "b": 4.106, "c": 4.711, "beta": 110.35}, "sites": [["In", "4i", 0.1131, 0, 0.4644], ["Se", "4i", 0.3424, 0, 0.8506]], "relaxed_in": "r²SCAN+rVV10", "starting_structure": "a calculated one from the Materials Project"}, "ground_state": {"method": "r²SCAN+rVV10", "program": "dft", "energy_above_hull_meV_per_atom": 14, "magnetic_order": "none"}, "notes_on_the_results": {"notes": ["The bands are r²SCAN's, corrected by a fit to HSE06's own levels at 69 k-points. Near the edges the fit misses a point that is left out of it by about 2 meV, on average.", "The bands have a gap of 1.57 eV, against a gap of 1.29 eV in r²SCAN with spin–orbit coupling.", "Within 0.3 eV of their top, the valence bands have maxima at a point near k = (0.58, 0, −0.33) (2 valleys). Here k is in the reciprocal axes of the conventional cell. Valleys with a barrier of under 15 meV between them count as one.", "The undoped values hang on the gap, and the coefficient above all on the assumption that electrons and holes have the same relaxation time. At 900 K they hold only for a perfect crystal, since a real one's defects can outnumber so few carriers. At 300 and 600 K the gap is too wide for the sums to give them.", "The highest power factor is sought among the dopings of 10¹⁷ to 10²¹ per cm³ that give the coefficient the carriers' own sign, and leave the Fermi level within 0.5 eV of the gap. At 300 and 600 K its coefficient is under 100 μV/K in size, so the carriers' own conduction of heat would leave a poor thermoelectric.", "The remaining notes are on the crystal's structure and ground state.", "The crystal lies 14 meV per atom above another structure of this formula, one from the Materials Project in space group R3m."], "on_the_method": {"known_error": "In our only tests with gaps over 1 eV in r²SCAN, on three oxides and TiCoSb, whose gaps reach 2.2 eV, it fell short of all 14 measured coefficients, typically by a third."}}, "run_times": {"this_property": ["r²SCAN single point, 2 runs (4 atoms): 6 s (100 k-points) and 10 s (360 k-points) on 4 vCPUs (AMD EPYC).", "r²SCAN single point with band energies, 4 runs (4 atoms, 100 k-points): from 6 s (bands at 11 k-points) to 10 s (bands at 156 k-points) on 4 vCPUs (AMD EPYC), summing to 31 s.", "r²SCAN+SOC single point with band energies, 5 runs (4 atoms, 100 k-points): from 9 s (bands at 104 k-points) to 13 s (bands at 132 k-points) on 16 vCPUs (AMD EPYC), summing to 54 s.", "r²SCAN+SOC single point with band energies, 3 runs (4 atoms, 100 k-points): from 14 s (bands at 21 k-points) to 26 s (bands at 15 k-points) on 4 vCPUs, summing to 57 s.", "Gaussian-process model of a hybrid's correction to the bands, 3 runs: 1 to 2 s each on 4 vCPUs, summing to 4 s.", "HSE06+SOC single point with band energies, 2 runs (4 atoms, 60 k-points, light settings): 50 s (bands at 20 k-points) and 62 s (bands at 28 k-points) on 16 vCPUs (AMD EPYC).", "BoltzTraP2, band interpolation and Boltzmann transport (4 atoms, 4 bands, 627 irreducible k-points): 8 s on 4 vCPUs (Intel Xeon).", "BoltzTraP2, band interpolation and search for valleys (4 atoms, 4 bands, 627 irreducible k-points): 5 s on 4 vCPUs (Intel Xeon).", "Together these used 52 vCPU-minutes."]}}